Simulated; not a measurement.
{"property": "capture of carriers at a defect's level", "host": "monoclinic HfO₂", "formula": "HfO2", "space_group": "P2_1/c", "defect": "Si on a site of Hf next to an interstitial O", "symbol": "Si_Hf–O_i", "level": "(0/-1)", "method": "Every value is calculated by DFT, and not measured, in our plane-wave PAW DFT code. Each is under its method's name: the screened hybrid HSE06; DD-r²SCAN, which is r²SCAN with a share of 1/ε∞ = 0.22 of unscreened exact exchange; the middle-range hybrid HISS; or plain r²SCAN, whose gap is too narrow. The cell has 144 sites, on r²SCAN's lattice, with one mean-value k-point and smooth cutoffs centred on 510 eV (HSE06 and HISS) and 540 eV (DD-r²SCAN and r²SCAN). Each charge's start came from a search of many sites, shapes and spins in r²SCAN and HSE06, on an earlier build. HSE06 relaxed those starts. To find two states that a downhill path joins, one charge's structure is then given the other charge and relaxed. Each method relaxed both states at those spins, and followed each along the line through the minima, with closed shells kept unpolarised. Lower electronic states were searched for at both minima's structures, and not at the other points. The points take a looser SCF tolerance than the default, which moved a test's energy by under 0.2 meV. Where the carrier leaves its orbital on the defect, the difference of the two curves is extended as a straight line. Levels have Kumagai and Oba's correction (Phys. Rev. B 89, 195205), and count from that method's own band edges. The ions beyond the cell are added, as a second vibration that a point charge displaces, to the relaxation energies, Huang–Rhys factors, light, barriers and cross-sections. Cross-sections follow Alkauskas, Yan and Van de Walle (Phys. Rev. B 90, 075202), on each method's anharmonic curves. All take HSE06's electron–phonon coupling with the bands within 26 meV of the edge, uncorrected for the cell's charge, and a point charge's Sommerfeld factor at HSE06's harmonic mean mass. That analysis is by our own code. There is no spin–orbit coupling, dispersion term, vibrational entropy or narrowing of the gap by vibrations.", "lab_check": {"result": "This kind missed most of the marks that were set before it was compared with measurements. Only its levels passed. The figures are HSE06's, mostly for Si, Ge and GaN, and no gate oxide or silicon nitride was checked.", "levels": "Passed in HSE06 and DD-r²SCAN, and missed in the other two. 55 of 57 were found, and missed by 0.13 eV on average (10% of the gap), and by up to 0.67. DD-r²SCAN's missed by 0.13, HISS's by 0.18 and r²SCAN's by 0.28. Differences within a host missed by 0.14 eV, which is 90% of their mean size, though those over 0.2 eV had the right sign in 93% of pairs. The only three in oxides (Ga₂O₃ and ZnO) were all about 0.4 eV too shallow (34 to 71% of their depth). HSE06's gaps of GaN and AlN are 8% too narrow, and the other hybrids' 5 to 16% too wide. Oxides' gaps may be further off.", "relaxation_energies": "Missed. 20 were too large by 0.17 eV on average (53% of the measured mean), as an offset and not a factor, and the other hybrids' were larger still. In GaN about 0.07 eV of that comes from how the measured ones are defined. Changes within a host were good to 28%, and those over 0.1 eV had the right sign in 96% of pairs. Ten phonon energies were 37% too low, largely as they leave out the ions beyond the cell.", "light": "Missed. All 16 energies were too low, by 0.45 eV on average (17%; DD-r²SCAN's missed by 12% and HISS's by 11%) and by up to 1.3 in ZnO, though changes over 0.2 eV within a host all had the right sign. Ten widths in GaN were within 11% on average, but their order was unreliable.", "cross_sections": "Missed badly. 30 of 44 got a value. The 16 that release under three times their relaxation energy were off by a median factor of 10, and by up to 10⁵. The other 14 were off by a median factor of about 6,000, and by up to 10¹⁰ or more, nearly all too low, as were all 7 at attractive centres.", "barriers": "Missed. The cross-sections' own had a value for only 11, which missed by 0.02 eV on average, or as much as their size. Of the 16 classical barriers on the curves, 8 were under 0.1 eV, and the rest were 0.12 to 2.3 eV. So a high barrier or a small cross-section here doesn't show that the real capture is slow."}, "known_error": "A random sample, of 69 levels of 25 defects, was repeated in HSE06 in a cell about twice as large, at one k-point. In gaps over 2 eV the levels moved by 0.3% of the gap on average, the relaxation energies by 1.5% of their mean and the barriers by 5% of theirs. In narrower gaps those were 1.3%, 7% and 27%, the last mostly in a few cases. Cross-sections typically moved under twofold, but at worst by over 10⁵ (in Ge). By the later, fuller set of those repeats, about one in nine distances between the minima, and one in seven Huang–Rhys factors, moved by 10% or more. Searching 26 crossings in all coordinates changed their barriers by about 20% of their mean, and lowered 5 by over 0.1 eV. In a small cell, VASP's HSE06 repeated 172 sums of the two relaxation energies to 0.3% of their mean in the wider gaps, and to 0.5% in the narrower. In one more it ended in another electronic state, and was 55% higher. A barrier that rests on an extended curve is rough. Searching 61 defects again, with three times the random moves, found a lower state at 7 of their 183 stable charges (4%).", "definitions": "Q is the mass-weighted distance along the straight line from the higher charge's minimum (x = 0) to the lower's (x = 1). A charge's relaxation energy is its energy at the other's structure above its own minimum. Its phonon energy is from the cell's curvature along Q about that minimum, and its Huang–Rhys factor counts the phonons in its relaxation. A barrier on the curves is the least classical energy at which the two states meet, with the carrier at its band's edge. Tunnelling or a crossing off the line can make a real activation energy far lower, and a repulsive centre's field adds to it. Marcus's is (released − λ)²/4λ, for the mean relaxation energy λ, where the two are within twofold. A capture is inverted if it releases more than the final charge's relaxation energy. Light's energies are vertical ones, between the level and that band's edge. They're given where they lie in the gap and both charges keep the carrier on the defect, and don't show that it glows. A width is at half height, for a Gaussian. It takes one vibration along the line for all those in the cell, and so is narrower than they would give wherever soft and stiff ones both take part. A cross-section is for direct capture by many phonons alone, into one final structure, and is the coefficient over √(3kT/m), with the density-of-states mass. It leaves out capture through excited or hydrogen-like states, other vibrations, Auger capture and light, so a real one can be far larger. The carrier is taken to be in its band, though many oxides trap holes by themselves. A host's atom between the sites, with an empty site beside it, has sometimes just swung aside by about 1 Å, with its bonds whole. A small v is a vacancy.", "notes_with_values_in_HSE06_unless_they_name_another_method": ["In this host HSE06 traps a hole with no defect, about 0.11 eV from its band's edge. So a defect binds one only by as much as its level is deeper than that.", "Some of these results are doubtful; see the notes after them."], "band_gap_eV": {"HSE06": 5.72, "DD-r²SCAN": 6.58, "HISS": 6.58, "r²SCAN": 4.59}, "level_above_valence_band_eV": {"HSE06": 5.61, "DD-r²SCAN": 6.13, "HISS": 6.39, "r²SCAN": 4.72}, "distance_between_the_minima_u½Å": {"HSE06": 2.42, "DD-r²SCAN": 2.55, "HISS": 2.55, "r²SCAN": 2.09}, "longest_move_of_an_atom_Å": {"HSE06": 0.21, "DD-r²SCAN": 0.22, "HISS": 0.21, "r²SCAN": 0.18}, "part_of_each_relaxation_energy_from_ions_beyond_the_cell_eV": 0.28, "states": [{"charge": 0, "net_spin_μB": 0, "structure_in_HSE06": "One Si lies 0.48 Å from a 7-fold site of Hf, with 5 O at 1.67 to 1.83 Å. One O lies 0.94 Å from a 4-fold site of O, with 1 O at 1.40 Å, 1 Si at 1.82 Å and 2 Hf at 2.32 to 2.74 Å. Those two atoms are 1.82 Å apart. Of the host's other atoms, these have drawn apart: Hf–O from 2.25 to 2.95 Å.", "relaxation_energy_eV": {"HSE06": 1.01, "DD-r²SCAN": 1.11, "HISS": 1.14, "r²SCAN": 0.82}, "phonon_energy_meV": {"HSE06": 32, "DD-r²SCAN": 32, "HISS": 32, "r²SCAN": 31}, "Huang_Rhys_factor": {"HSE06": 26.0, "DD-r²SCAN": 29.0, "HISS": 30.0, "r²SCAN": 20.0}}, {"charge": -1, "net_spin_μB": 1, "structure_in_HSE06": "One Si lies 0.49 Å from a 7-fold site of Hf, with 5 O at 1.67 to 1.83 Å. One O lies 0.93 Å from a 4-fold site of O, with 1 O at 1.40 Å, 1 Si at 1.83 Å and 2 Hf at 2.31 to 2.75 Å. Those two atoms are 1.83 Å apart. Of the host's other atoms, these have drawn apart: Hf–O from 2.25 to 2.95 Å.", "relaxation_is_a_rough_one_from_an_extended_curve_in": "HSE06, DD-r²SCAN, HISS and r²SCAN", "relaxation_energy_eV": {"HSE06": 0.6, "DD-r²SCAN": 0.9, "HISS": 0.91, "r²SCAN": 0.46}, "phonon_energy_meV": {"HSE06": 29, "DD-r²SCAN": 30, "HISS": 31, "r²SCAN": 23}, "Huang_Rhys_factor": {"HSE06": 14.0, "DD-r²SCAN": 24.0, "HISS": 24.0, "r²SCAN": 11.0}}], "electron_capture": {"reaction": "Si_Hf–O_i(0) + e⁻ → Si_Hf–O_i(-1)", "centre": "neutral", "energy_released_eV": {"HSE06": 0.11, "DD-r²SCAN": 0.45, "HISS": 0.18, "r²SCAN": -0.14}, "barrier_rests_on_an_extended_curve_in": "DD-r²SCAN, HISS and r²SCAN", "barrier_on_the_curves_eV": {"DD-r²SCAN": 0.06}, "Marcus's_barrier_eV": {"HSE06": 0.15, "DD-r²SCAN": 0.08, "HISS": 0.17, "r²SCAN": 0.24}, "absorbed_light_that_frees_the_carrier_eV": {"HSE06": 1.12, "DD-r²SCAN": 1.56, "HISS": 1.32, "r²SCAN": 0.68}, "direct_multiphonon_cross_section_at_300_K_cm²": {"HSE06": 1e-15, "DD-r²SCAN": 1.5e-14, "HISS": 3.3e-16, "r²SCAN": 2.5e-17}, "its_range_among_the_hybrids_in_decades": 1.7, "in_HSE06": {"coupling_eV_per_u½Å": 0.087, "coupling_taken_at": "Si_Hf–O_i(-1)", "Sommerfeld_factor_at_300_K": 1.0, "coefficient_at_300_K_cm³_per_s": 9.7e-09, "cross_section_cm²": {"150 K": 1.2e-16, "450 K": 2.7e-15}, "its_activation_energy_near_300_K_eV": 0.07}}, "hole_capture": {"reaction": "Si_Hf–O_i(-1) + h⁺ → Si_Hf–O_i(0)", "centre": "attractive", "energy_released_eV": {"HSE06": 5.61, "DD-r²SCAN": 6.13, "HISS": 6.39, "r²SCAN": 4.72}, "barrier_on_the_curves_eV": {"HSE06": "over 2.5", "DD-r²SCAN": "over 2.5", "HISS": "over 2.5", "r²SCAN": "over 2.5"}, "Marcus's_barrier_eV": {"HSE06": "over 2.5", "DD-r²SCAN": "over 2.5", "HISS": "over 2.5", "r²SCAN": "over 2.5"}, "emitted_light_eV": {"HSE06": 4.6, "DD-r²SCAN": 5.02, "HISS": 5.26, "r²SCAN": 3.91}, "its_width_at_0_K_eV": {"HSE06": 0.53, "DD-r²SCAN": 0.55, "HISS": 0.56, "r²SCAN": 0.52}, "doubts_on_the_cross_section": "In HSE06 the capture releases over three times its relaxation energy, where one vibration gives far too little, and other routes usually take over. An attractive centre often captures much faster through its hydrogen-like states.", "direct_multiphonon_cross_section_at_300_K_cm²": {"HSE06": "under 1e-24", "DD-r²SCAN": "under 1e-24", "HISS": "under 1e-24", "r²SCAN": "under 1e-24"}, "in_HSE06": {"coupling_eV_per_u½Å": 0.0084, "coupling_taken_at": "Si_Hf–O_i(-1)", "Sommerfeld_factor_at_300_K": 15.0}}, "agreement_between_methods": {"the_level_lies": {"in the gap's upper half": "HSE06, DD-r²SCAN and HISS", "outside the gap": "r²SCAN"}, "the_lower_barrier_on_the_curves_is": {"the electron's": "HSE06, DD-r²SCAN, HISS and r²SCAN"}, "the_electron's_capture_is": {"not inverted": "HSE06, DD-r²SCAN, HISS and r²SCAN"}, "the_hole's_capture_is": {"inverted": "HSE06, DD-r²SCAN, HISS and r²SCAN"}, "range_of_λ_among_the_hybrids_as_percent_of_its_mean": 23}, "atoms_in_HSE06": {"orbital_that_takes_the_carrier": "By Löwdin's projections at x = 0.5 and one k-point, which can make like atoms differ, it has 24% on Hf3 (mostly d), 15% on Hf4 (mostly d) and 14% on Hf6 (mostly d), and 32% on the half of the atoms that is furthest from the defect.", "bonds_and_near_distances_that_change_most_Å_from_0_to_-1": ["O9–Hf5 2.281 → 2.114", "Hf3–Hf6 3.43 → 3.30", "Hf3–Hf4 3.55 → 3.42", "Hf3–O10 2.039 → 2.097", "Hf6–O14 2.152 → 2.207", "O13–Hf6 2.249 → 2.304", "Hf6–O15 2.048 → 2.100", "Hf4–O11 2.148 → 2.197"], "columns": "atom | place at x = 0, in Å from the defect's middle | move to x = 1, in Å | moments at x = 0 and 1, in μB | Bader charges likewise", "nearest_atoms": ["O1 | -0.44 -0.42 -0.68 | 0.02 0.00 -0.01 | 0.00 0.00 | -0.83 -0.83", "Si1 | 0.44 0.42 0.68 | 0.02 0.00 0.00 | 0.00 0.02 | 3.28 3.27", "O2 | -0.28 -1.81 -0.65 | 0.00 -0.01 0.00 | 0.00 0.00 | -0.72 -0.73", "O3 | 1.17 1.63 -0.23 | 0.01 0.00 -0.01 | 0.00 0.00 | -1.54 -1.54", "O4 | 0.93 0.87 2.26 | 0.01 0.01 -0.01 | 0.00 0.00 | -1.50 -1.50", "O5 | 1.68 -0.80 0.74 | 0.01 0.00 -0.01 | 0.00 0.00 | -1.50 -1.51", "O6 | -1.12 1.20 1.21 | 0.02 -0.03 -0.01 | 0.00 0.02 | -1.52 -1.55", "O7 | -1.24 1.57 -1.52 | 0.00 0.00 0.01 | 0.00 0.00 | -1.34 -1.34", "Hf1 | -1.70 -0.13 -2.60 | 0.00 0.01 0.01 | 0.00 0.00 | 2.78 2.77", "O8 | -1.09 -1.47 1.77 | -0.01 -0.01 0.00 | 0.00 0.00 | -1.36 -1.36", "Hf2 | -2.13 -2.43 0.11 | 0.00 0.00 0.00 | 0.00 0.00 | 2.77 2.77", "Hf3 | -0.32 2.35 3.03 | -0.07 0.01 -0.04 | 0.00 0.25 | 2.77 2.59", "Hf4 | -2.07 2.76 -0.04 | 0.02 -0.01 0.06 | 0.00 0.17 | 2.78 2.67", "O9 | -1.00 3.79 1.65 | 0.17 0.10 -0.06 | 0.00 0.06 | -1.41 -1.48", "O10 | 1.38 3.43 3.36 | -0.02 0.03 0.00 | 0.00 0.01 | -1.36 -1.36", "O11 | -2.96 3.57 -1.81 | 0.00 0.00 0.01 | 0.00 0.00 | -1.35 -1.35", "Hf5 | 0.11 5.37 0.44 | 0.00 0.01 -0.02 | 0.00 0.03 | 2.77 2.76", "Hf6 | -2.55 4.92 2.62 | 0.03 -0.08 -0.03 | 0.00 0.17 | 2.77 2.66", "O12 | -3.74 3.46 3.38 | -0.07 0.03 0.06 | 0.00 0.03 | -1.36 -1.37", "O13 | -1.43 6.47 1.42 | 0.01 0.03 0.00 | 0.00 0.00 | -1.41 -1.41", "O14 | -1.85 6.41 4.01 | 0.01 -0.02 0.00 | 0.00 0.00 | -1.41 -1.41", "O15 | -4.25 6.02 2.33 | 0.01 -0.02 0.00 | 0.00 0.00 | -1.36 -1.36"]}, "curves_in_HSE06": {"columns": "x | Q in u½Å | the cell's energy in eV above its own minimum, of Si_Hf–O_i(0) | of Si_Hf–O_i(-1). Brackets mark a point that the curve leaves out, as one charge's electrons are changing their state there or before it, and a dash one that wasn't obtained.", "points": ["-1.98 | -4.79 | 2.599 | –", "-1.45 | -3.50 | 1.396 | (1.602)", "-0.94 | -2.27 | 0.594 | (0.834)", "-0.44 | -1.08 | 0.136 | (0.398)", "0.00 | 0.00 | 0.000 | (0.247)", "0.25 | 0.60 | 0.044 | 0.199", "0.50 | 1.21 | 0.178 | 0.113", "0.75 | 1.81 | 0.404 | 0.032", "1.00 | 2.42 | 0.727 | 0.000", "1.53 | 3.70 | 1.744 | 0.186", "1.93 | 4.68 | 2.843 | 0.622", "2.37 | 5.72 | 4.347 | 1.417", "2.81 | 6.79 | 6.247 | 2.616"]}, "host_crystal": {"primitive_cell_Å": ["5.1136 0.0000 -0.0068", "0.0000 5.1816 0.0000", "-0.8647 0.0000 5.2237"], "supercell_matrix": [[-1, 2, -1], [1, 2, 1], [2, -1, -1]], "nearest_image_Å": 12.4, "means_over_directions_in_r²SCAN": {"optical_permittivity": 4.55, "static_permittivity": 17.6, "mean_longitudinal_optical_phonon_meV": 83}, "masses_of_one_band_and_valley_in_HSE06": {"electron": {"density_of_states": 1.6, "harmonic_mean": 1.3}, "hole": {"density_of_states": 3.1, "harmonic_mean": 2.7}}}, "notes_on_the_results": {"notes_with_values_in_HSE06_unless_they_name_another_method": ["This Si_Hf–O_i(-1) lies 2.56 eV above the lowest that was found at that charge, and so is metastable. The level between the two charges' lowest states is at 3.05 eV from the valence band's edge.", "Si_Hf–O_i(-1) is never the lowest charge (a negative U), by at least 0.55 eV: 0 and -2 are equal at 2.50 eV from the valence band's edge.", "In HSE06, DD-r²SCAN, HISS and r²SCAN part of the carrier's orbital lies far from the defect's middle, so its values may depend on the cell's size.", "In DD-r²SCAN and HISS the carrier changes its orbital on the defect between the minima. The curves keep to one orbital, so barriers beyond that change are less sure.", "In r²SCAN the level lies outside the gap, so one of the two charges would give up its carrier to a band."]}, "run_times": ["HSE06 relaxation and search for lower electronic states in our DFT code, 4 runs (145 atoms): 28 to 56 s each on one H100.", "HSE06 in our DFT code: both charges' relaxations, the points of both curves, and the searches for lower electronic states (145 atoms): 220 s on one H100.", "HSE06 relaxation of the perfect supercell, and band edges in the primitive cell, in our DFT code (144 atoms): 19 s on one H200.", "HSE06 electron–phonon couplings with the band edges in our DFT code (145 atoms): 113 s on one H100.", "DD-r²SCAN in our DFT code: both charges' relaxations, the points of both curves, and the searches for lower electronic states (145 atoms): 267 s on one H100.", "DD-r²SCAN relaxation of the perfect supercell, and band edges in the primitive cell, in our DFT code (144 atoms): 17 s on one H200.", "HISS in our DFT code: both charges' relaxations, the points of both curves, and the searches for lower electronic states (145 atoms): 256 s on one H100.", "HISS relaxation of the perfect supercell, and band edges in the primitive cell, in our DFT code (144 atoms): 49 s on one H200.", "r²SCAN in our DFT code: both charges' relaxations, the points of both curves, and the searches for lower electronic states (145 atoms): 1,279 s on 32 vCPUs (AMD EPYC 9755).", "r²SCAN relaxation of the perfect supercell, and band edges in the primitive cell, in our DFT code (144 atoms): 20 s on 32 vCPUs (AMD EPYC)."]}